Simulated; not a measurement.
{"formula": "Sb4O4(SO4)(OH)2", "space_group": "Pca2_1", "property": "point defect", "of": {"defect": "O vacancy", "site": ["O", "4a", 0.1165, 0.4905, 0.5859]}, "method": {"name": "HSE06 supercell at one k-point, with the atoms held where r²SCAN left them after a search in PBEsol, and corrected for its size", "program": "VASP 6.6.1, with our DFT code for the band gap and the permittivities, and pydefect 0.10.1 for the correction", "known_error": "Seven anion vacancies' levels were 0.5 eV from measured ones on average."}, "notes": ["A charge more negative than −2 would be unusual for this defect, and isn't counted. Its last electrons may be trapped on the host's atoms beside it.", "Only the nearest neighbours are listed, so longer bonds may be left out.", "The remaining notes are on the crystal's structure and ground state.", "The gap in r²SCAN is typically 20 to 30% too narrow, by our tests."], "caution": "Some of these results are doubtful; see the notes after them.", "structure": {"cell": {"a": 5.803, "b": 11.308, "c": 15.024}, "sites": [["Sb", "4a", 0.0209, 0.1382, 0], ["Sb", "4a", 0.0529, 0.3586, 0.4839], ["Sb", "4a", 0.1032, 0.4124, 0.1586], ["Sb", "4a", 0.1545, 0.0928, 0.3188], ["O", "4a", 0.0383, 0.2916, 0.7703], ["O", "4a", 0.0717, 0.0104, 0.8844], ["O", "4a", 0.1165, 0.4905, 0.5859], ["O", "4a", 0.1543, 0.8879, 0.2201], ["O", "4a", 0.1477, 0.7515, 0.8176], ["O", "4a", 0.1847, 0.294, 0.0668], ["O", "4a", 0.2044, 0.1922, 0.428], ["O", "4a", 0.2233, 0.0369, 0.0714], ["O", "4a", 0.2193, 0.4475, 0.9134], ["O", "4a", 0.2268, 0.698, 0.6635], ["H", "4a", 0.1382, -0.0154, 0.111], ["H", "4a", 0.1408, 0.3976, 0.8702], ["S", "4a", 0.1818, 0.7623, 0.244]], "relaxed_in": "r²SCAN", "starting_structure": "a measured one from the Crystallography Open Database"}, "values": {"host_band_gap_eV": 4.65, "stable_charges": [2, 0, -2], "further_charges_may_be_stable": true, "transition_levels": [{"charges": "+2/0", "above_valence_band_eV": 2.24, "below_conduction_band_eV": 2.41}, {"charges": "0/-2", "above_valence_band_eV": 3.06, "below_conduction_band_eV": 1.58}]}, "ground_state": {"method": "r²SCAN", "program": "our DFT code", "energy_above_hull_meV_per_atom": 0, "magnetic_order": "none"}, "notes_on_the_results": {"notes": ["Charges from +4 to −4 were calculated, in a supercell of 136 atoms whose images lie 11.6 Å apart. There, at one mean-value k-point, away from Γ, VASP relaxed 29 defect structures with PBEsol, and then, with r²SCAN, the best at each charge that the defect held. A relaxation stops, often at its first step in the second functional, once it is predicted to gain under 4 meV more in the first or 8 meV in the second, and that gain is counted. One that runs out of steps may have up to 50 meV left. The size correction (after Kumagai and Oba) uses a static permittivity of 13 to 26 by axis. Of three sites it is on the one that is lowest at a charge of +2, by 1.39 and 1.95 eV in PBEsol. Its other charges were started only there, and on another site its levels may differ. Of the ten sites that O has, only three were calculated.", "VASP then ran HSE06 on seven of the defect's structures and on the perfect cell, with the atoms held. Those are the states that were stable in r²SCAN or might become so, and the hybrid hasn't tested any other charge. The valence-band top is the perfect cell's highest level, moved by r²SCAN's step from its k-point to the true top, and the gap of 4.6 eV is HSE06's by our DFT code. These values leave out spin–orbit coupling, which narrows the ground state's gap by 0.04 eV.", "The study in r²SCAN has these doubts. At a charge of −4, but for the move of the conduction-band bottom to HSE06's, electrons are bound hardly more deeply than in the perfect crystal, if at all, and may lie on the host. So that charge isn't counted. A separate search, for the crystal's doping limits, found this defect lower, with a formation energy at the valence-band top of 4.63 eV at a charge of −1, 7.76 eV at −2, 11.69 eV at −3, 15.00 eV at −4 and 19.36 eV at −5, though perhaps on another site. So a stable charge or a level may be missing or wrong here. Whether a charge more negative than −2 is stable isn't known, since that turns on an energy that this method can't give. The hybrid ran only on its structures, so a level beside a charge of −4 isn't settled here either.", "As the Fermi level rises through the gap, the defect's charge seems to go from +2 to 0, then −2, then −4. (+2/0) lies 2.24 eV above the valence-band top and 2.41 eV below the conduction-band bottom. It takes more than one electron at once (negative U), and there the charge +1 lies 0.18 eV higher. (0/−2) lies 3.06 eV above the valence-band top and 1.58 eV below the conduction-band bottom. It takes more than one electron at once (negative U), and there the charge −1 lies 0.23 eV higher. (−2/−4) isn't settled, and came out 3.57 eV above the valence-band top and 1.07 eV below the conduction-band bottom. It takes more than one electron at once (negative U), and there the charge −3 lies 0.13 eV higher.", "Counting from the valence-band top, the study from r²SCAN's energies, in the same gap, has (+2/0) at 2.16 eV; (0/−2) at 3.04 eV; (−2/−4) at 3.55 eV. Not all of that study's levels are settled.", "At a charge of +2, its 3 nearest Sb (at first 2.01 to 2.17 Å away) move by up to 0.5 Å outwards, and one O and one Sb have formed a bond of 2.15 Å. At a charge of 0, its 3 nearest Sb (at first 2.01 to 2.17 Å away) move by up to 0.4 Å inwards. At a charge of −2, its 3 nearest Sb (at first 2.01 to 2.17 Å away) move by up to 0.1 Å outwards and 0.4 Å inwards, and 3 atoms have between them formed 1 O–Sb bond of 2.31 Å and 1 Sb–Sb bond of 2.94 Å. At a charge of −4, one O atom nearby moves 1.8 Å, and then has 1 S at 1.49 Å, while one other O atom moves 1.4 Å away from the site, and 7 atoms have between them formed 3 O–Sb bonds of 2.22 to 2.46 Å and 1 Sb–Sb bond of 2.78 Å.", "HSE06 often makes so wide a gap too narrow, by a few tenths of an eV or, in the widest, by over 2 eV, so levels may lie further from one edge or both than is given, and one just inside the true gap may be missed."]}, "run_times": {"this_property": ["Our DFT code, HSE06 single point (68 atoms, 6 k-points): 3.9 min on 32 vCPUs (AMD EPYC).", "Our DFT code, r²SCAN single point with band energies (68 atoms, 30 k-points, bands at 4 k-points): 46 s on 16 vCPUs (AMD EPYC).", "Our DFT code, r²SCAN DFPT Γ-point phonons, permittivity and Born charges with their ground state (68 atoms, 8 k-points, further k-points of its own for the field's response): 6.5 min on 16 vCPUs (AMD EPYC).", "pydefect, finite-size charge corrections, 39 runs: 2 to 4 s each on 4 vCPUs, summing to 1.7 min.", "Its runs, timed or not, include those on the perfect crystal, and the semilocal search for the defect's structures."]}}